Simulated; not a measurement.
{"material": "amorphous Ta₂O₅", "defect": "interstitial Fe", "method": "These results are calculated by density functional theory, in the hybrid HSE06 unless a key names another functional. The film is modelled by 6 periodic cells, with no surface, which were chosen from 8 for a low energy and a wide gap. First the learned potential PET-MAD-S 1.6 quenched them from the melt at about 70 K/ps, with springs to keep hot anions from pairing. r²SCAN then aged each by keeping whichever of over 100 local disturbances lowered it, and r²SCAN+rVV10 relaxed it to zero stress. Plain r²SCAN then relaxed its atoms once more. Each site is a random hollow of a cell. The film only relaxes about the defect, and isn't melted or annealed with it, so an impurity that was there during growth may be bonded otherwise. The search can move the defect by a bond or more, and to another place at each charge. Our plane-wave PAW DFT code relaxed each charge at fixed volume and spin, first in r²SCAN (500 eV) from distorted starts and from the neighbouring charges' structures, and then in HSE06 (450 eV) from the best of those, at Γ. Spin–orbit coupling and zero-point motion are left out. Charged cells have Kumagai and Oba's correction, and vertical levels that of Gake et al., both in our own code, with the film's dielectric constants from perturbation theory in r²SCAN, at Γ in one to three of its cells.", "known_error": "In our tests, mostly on vacancies, H and main-group guests in oxides and nitrides, a site's thermodynamic level in HSE06 moved by 0.05 eV in VASP at the same structures (root mean square), by 0.2 in a cell four times as large, and by 0.2 with 60% more starts, which moved a mean of six sites by 0.1. Most hardly moved, and a few by 1 eV or more. Those starts moved HSE06's vertical levels by 0.4 eV, and formation energies in both HSE06 and r²SCAN by 0.2, apart from two sites in Si₃N₄. Where we compared them, HSE06's gaps of such cells lay from about 1.5 eV under measured ones (SiO₂ and AlN) to about 1 over (Nb₂O₅), so whether a level near an edge is in a real film's gap isn't settled.", "check_against_measurements": "In HSE06, eleven vertical levels in amorphous oxides were 0.9 eV from measured absorption, photoemission and detrapping energies (root mean square), which misses our bar of 0.6, though an absorption also has the attraction that these leave out. The error in a change was 1.2 eV, against 2.1 for predicting none. HSE06's thermodynamic levels in two silicate glasses failed against redox potentials in melts: under 80% of pairs were in order, and changes were worse than predicting none. A melt compensates each charge and these cells don't, and the errors follow the defect's charge, by about 1 eV for each unit.", "definitions": "A level is the Fermi level at which two relaxed charges are equal in energy, whatever barrier lies between them. A vertical level keeps the atoms of its first charge, and has no attraction between electron and hole. Each method's edges are its own highest filled and lowest empty levels of the same cell with nothing added. They can be tail states, and they and the film's own traps can lie on the miscoordinated atoms that a fast quench leaves. U is the level at which a charge gains an electron less that at which it loses one. It is given only at sites where every carrier is on or beside the defect, and the spin on the Fe changes in both steps with no bond between anions made or broken, so its mean needn't be the difference of the mean levels. A carrier counts as spread if under about half of it lies in a sphere of 15 atoms' volume. So small a cell can't hold a shallow, hydrogen-like state. A state with no unpaired electron is spin-restricted. Each method has its own state of each charge, which is the lowest that it found, except that one with a spread carrier has to be 0.7 eV lower to count, and one with a carrier trapped elsewhere 0.5 eV. Charges that weren't tried can be lower, as the film itself can trap further carriers. A bond is any contact within 0.45 Å of the covalent radii's sum that no third atom bridges at over 80°. Formation energies have the Fermi level at the method's own valence edge, and exchange atoms with bcc Fe. They leave out what the glass itself gained, where undoing the defect shows a gain. If the Fe held all the change, its formal valence would be the charge. An atom's spin or share is that in its Voronoi cell.", "charges_tried": ["+4", "+3", "+2", "+1", "0"], "site": "1 of 6", "place_angstrom": [3.79, 4.82, 4.37], "the_host_cells_atoms_by_number_of_bonds_in_r2scan": {"O": {"2": 53, "3": 22}, "Ta": {"5": 9, "6": 20, "7": 1}}, "structure_before_relaxing_made_from_the_r2scan_host": {"lattice_angstrom": [[11.413, -0.349, -0.217], [-0.349, 11.32, 0.13], [-0.217, 0.13, 11.125]], "positions_angstrom": {"O1": [8.39, 8.03, 9.64], "O2": [5.21, 3.06, 1.51], "O3": [7.69, 10.3, 8.72], "O4": [4.25, 1.83, 8.13], "O5": [6.27, 1.08, 4.28], "O6": [5.85, 6.81, 9.1], "O7": [4.13, 5.44, 6.31], "O8": [10.69, 1.02, 4.06], "O9": [8.63, 0.53, 6.04], "O10": [5.92, 9.08, 10.5], "O11": [3.2, 9.25, 10.87], "O12": [-0.06, 3.34, 7.17], "O13": [9.57, 10.36, 0.02], "O14": [6.86, 10.73, 1.04], "O15": [0.57, 10.47, 2.25], "O16": [1.5, 1.7, 1.94], "O17": [8.65, 8.27, 1.44], "O18": [6.28, 3.87, 9.94], "O19": [6.14, 5.51, 0.68], "O20": [3.11, 7.39, 8.04], "O21": [9.28, 5.94, 2.8], "O22": [1.87, -0.03, 10.65], "O23": [9.98, 3.54, 9.46], "O24": [7.25, 4.32, 3.04], "O25": [9.88, 3.52, 2.8], "O26": [8.43, 2.85, 4.96], "O27": [3.79, 1.83, 3.54], "O28": [4.26, 0.06, 5.82], "O29": [0.79, 9.4, 8.11], "O30": [2.76, 4.32, 2.14], "O31": [4.85, 0.27, 10.2], "O32": [7.99, 2.65, 7.74], "O33": [5.07, 8.6, 1.82], "O34": [8.62, 4.3, 0.26], "O35": [10.56, 4.83, 5.13], "O36": [10.38, 7.06, 7.51], "O37": [-0.1, 9.56, 10.89], "O38": [4.64, -0.11, 1.82], "O39": [7.36, 7.9, 7.12], "O40": [9.51, 7.58, 5.26], "O41": [2.03, 5.76, 4.74], "O42": [10.84, 8.05, 3.03], "O43": [1.51, 5.67, 7.2], "O44": [3.31, 2.27, -0.01], "O45": [3.38, 6.04, 10.67], "O46": [-0.06, 10.22, 5.11], "O47": [5.37, 9.81, 4.08], "O48": [7.79, 2.05, 1.37], "O49": [1.08, 4.5, 9.56], "O50": [0.58, 5.94, 2.25], "O51": [5.66, 3.14, 6.14], "O52": [4.26, 6.37, 3.05], "O53": [8.23, 5.36, 8.29], "O54": [10.3, 0.76, 1.53], "O55": [6.51, 0.71, 7.27], "O56": [1.75, 1.97, 8.68], "O57": [1.31, 8.18, 5.63], "O58": [0.87, 3.44, 4.14], "O59": [4.16, 7.89, 5.22], "O60": [0.0, 1.75, 10.65], "O61": [-0.08, 3.71, 1.16], "O62": [7.08, 7.5, 3.71], "O63": [2.76, 10.75, 8.67], "O64": [1.24, 7.51, 9.92], "O65": [10.34, 6.47, 0.13], "O66": [8.16, 1.45, 9.95], "O67": [2.15, 7.98, 2.87], "O68": [8.76, 9.84, 3.85], "O69": [7.89, 5.47, 5.55], "O70": [9.85, 9.88, 6.76], "O71": [5.2, 9.53, 7.87], "O72": [10.32, 0.97, 8.2], "O73": [2.59, 10.44, 4.03], "O74": [3.85, 4.58, 8.75], "O75": [2.52, 3.27, 6.22], "Ta76": [1.1, 9.34, 3.69], "Ta77": [3.37, 2.61, 1.91], "Ta78": [4.61, 0.02, 3.74], "Ta79": [1.64, 9.44, 9.86], "Ta80": [-0.04, 2.52, 2.77], "Ta81": [3.16, 1.22, 9.7], "Ta82": [8.88, 4.51, 4.22], "Ta83": [5.29, 7.96, 3.55], "Ta84": [5.01, 10.03, 0.52], "Ta85": [5.13, 5.49, 10.12], "Ta86": [-0.27, 8.85, 6.7], "Ta87": [9.63, 10.88, 5.09], "Ta88": [9.72, 8.22, -0.1], "Ta89": [4.08, 3.7, 7.03], "Ta90": [6.92, 3.82, 1.33], "Ta91": [2.92, 6.97, 6.23], "Ta92": [0.11, 2.85, 9.08], "Ta93": [0.8, 4.33, 5.88], "Ta94": [10.36, 4.92, 1.32], "Ta95": [4.39, 11.24, 7.65], "Ta96": [8.16, 3.8, 9.28], "Ta97": [2.38, 6.06, 2.94], "Ta98": [8.63, 6.63, 6.84], "Ta99": [8.56, 0.57, 0.56], "Ta100": [8.53, 0.69, 8.09], "Ta101": [6.61, 8.67, 8.83], "Ta102": [0.32, 0.05, 0.55], "Ta103": [9.0, 7.9, 3.32], "Ta104": [2.12, 6.02, 9.21], "Ta105": [7.01, 1.89, 5.72], "Fe106": [3.79, 4.82, 4.37]}}, "gap_in_hse06_ev": 4.85, "gap_in_r2scan_ev": 3.75, "levels": [{"charges": "+4/+3", "above_valence_edge_in_hse06_ev": 0.82, "below_conduction_edge_in_hse06_ev": 4.03, "above_valence_edge_in_r2scan_ev": 0.54}, {"charges": "+3/+2", "above_valence_edge_in_hse06_ev": 1.87, "below_conduction_edge_in_hse06_ev": 2.98, "above_valence_edge_in_r2scan_ev": 1.44}, {"charges": "+2/+1", "above_valence_edge_in_hse06_ev": 4.35, "below_conduction_edge_in_hse06_ev": 0.5, "above_valence_edge_in_r2scan_ev": 3.51, "notes_on_hse06": ["Here a carrier lies mainly on the film's atoms beyond the defect's first neighbours at charge +1, in a trap that the film has anyway or that the defect made."]}, {"charges": "+1/0", "above_valence_edge_in_hse06_ev": 4.45, "below_conduction_edge_in_hse06_ev": 0.41, "above_valence_edge_in_r2scan_ev": 3.44, "notes_on_hse06": ["Here a carrier lies mainly on the film's atoms beyond the defect's first neighbours at charge +1 and 0, in a trap that the film has anyway or that the defect made."]}], "vertical_levels": [{"from_charge": "+4", "to_charge": "+3", "above_valence_edge_in_hse06_ev": 2.4, "below_conduction_edge_in_hse06_ev": 2.45}, {"from_charge": "+3", "to_charge": "+2", "above_valence_edge_in_hse06_ev": 3.09, "below_conduction_edge_in_hse06_ev": 1.76}, {"from_charge": "+2", "to_charge": "+3", "above_valence_edge_in_hse06_ev": 0.54, "below_conduction_edge_in_hse06_ev": 4.32}], "u_by_charge_in_hse06_ev": {"+3": 1.05}, "states_in_hse06": [{"charge": "+4", "unpaired_electrons": 4, "carriers": "on or beside the defect", "lowest_of_the_charges_tried_at_fermi_levels": "below 0.82 eV", "formation_energy_in_r2scan_ev": -6.59, "correction_included_in_hse06_ev": 1.71, "bonds_of_the_added_Fe": "O at 1.72, O at 1.79, O at 1.85, O at 1.86, O at 2.04 Å", "atoms_with_most_spin": [{"atom": "Fe106", "spin": 3.42}, {"atom": "O27", "spin": 0.17, "from_the_added_atom_angstrom": 1.7, "bonds": "Fe at 1.72, Ta at 2.14, Ta at 2.20 Å"}, {"atom": "O30", "spin": 0.16, "from_the_added_atom_angstrom": 2.0, "bonds": "Ta at 2.02, Fe at 2.04, Ta at 2.05 Å"}], "other_minima": [{"uncorrected_energy_over_this_in_hse06_ev": 0.15, "unpaired_electrons": 6}], "unpaired_electrons_tried_in_either_method": [0, 2, 4, 6], "starts": {"HSE06": 2, "r²SCAN": 26}, "largest_force_ev_per_angstrom": 0.02, "relaxed_positions_of_atoms_that_moved_over_0.15_angstrom": {"O1": [8.34, 7.84, 9.64], "O2": [5.31, 3.16, 1.34], "O3": [7.78, 10.13, 8.65], "O6": [5.84, 6.74, 8.96], "O8": [10.55, 1.07, 4.08], "O10": [5.99, 8.94, 10.47], "O12": [-0.1, 3.39, 7.34], "O15": [0.71, 10.64, 2.16], "O16": [1.63, 1.93, 2.76], "O17": [8.52, 8.15, 1.38], "O18": [6.48, 3.91, 9.98], "O21": [9.44, 5.99, 2.87], "O23": [9.92, 3.4, 9.62], "O25": [9.95, 3.61, 2.94], "O27": [3.82, 2.03, 4.02], "O30": [3.0, 4.05, 2.8], "O31": [4.77, 0.28, 10.41], "O32": [8.11, 2.55, 7.67], "O33": [4.84, 8.91, 1.95], "O34": [8.79, 4.48, 0.41], "O35": [10.31, 4.99, 5.43], "O38": [4.48, 0.59, 2.12], "O42": [10.78, 8.29, 2.79], "O44": [3.11, 2.15, 0.18], "O48": [7.85, 2.12, 1.22], "O50": [0.87, 5.79, 2.03], "O51": [5.7, 3.17, 6.35], "O52": [4.29, 6.47, 2.85], "O53": [8.41, 5.28, 8.08], "O58": [0.66, 3.51, 4.36], "O60": [0.15, 1.72, 10.84], "O62": [7.04, 7.58, 3.59], "O65": [10.45, 6.5, 0.23], "O66": [8.1, 1.23, 9.88], "O67": [2.07, 7.91, 3.03], "O69": [7.75, 5.62, 5.4], "O72": [10.39, 0.92, 8.36], "O75": [2.44, 3.21, 6.05], "Ta77": [3.78, 2.37, 1.91], "Ta78": [4.63, -0.02, 3.97], "Ta80": [-0.26, 2.48, 2.73], "Ta82": [8.7, 4.57, 4.18], "Ta84": [5.1, 9.85, 0.35], "Ta90": [7.1, 3.96, 1.15], "Ta92": [0.13, 2.82, 9.26], "Ta93": [0.51, 4.52, 6.08], "Ta96": [8.22, 3.76, 9.08], "Ta98": [8.75, 6.61, 6.67], "Ta100": [8.63, 0.53, 8.08], "Ta101": [6.67, 8.55, 8.69], "Ta102": [0.26, -0.13, 0.45], "Fe106": [2.31, 2.81, 4.25]}}, {"charge": "+3", "unpaired_electrons": 5, "carriers": "on or beside the defect", "lowest_of_the_charges_tried_at_fermi_levels": "above 0.82 eV and below 1.87 eV", "formation_energy_in_r2scan_ev": -6.04, "correction_included_in_hse06_ev": 1.1, "bonds_of_the_added_Fe": "O at 1.92, O at 1.96, O at 1.97, O at 2.12, O at 2.20 Å", "atoms_with_most_spin": [{"atom": "Fe106", "spin": 4.29}, {"atom": "O52", "spin": 0.2, "from_the_added_atom_angstrom": 1.9, "bonds": "Fe at 1.92, Ta at 2.03, Ta at 2.44 Å"}, {"atom": "O7", "spin": 0.15, "from_the_added_atom_angstrom": 2.0, "bonds": "Fe at 1.97, Ta at 2.05, Ta at 2.09 Å"}, {"atom": "O69", "spin": 0.13, "from_the_added_atom_angstrom": 2.0, "bonds": "Fe at 1.96, Ta at 2.00, Ta at 2.13 Å"}], "unpaired_electrons_tried_in_either_method": [1, 3, 5], "starts": {"HSE06": 1, "r²SCAN": 21}, "largest_force_ev_per_angstrom": 0.024, "relaxed_positions_of_atoms_that_moved_over_0.15_angstrom": {"O7": [4.26, 5.35, 6.14], "O18": [6.24, 3.89, 9.72], "O21": [9.1, 5.9, 2.56], "O24": [6.95, 4.4, 3.24], "O25": [9.76, 3.62, 2.83], "O26": [8.35, 3.04, 4.93], "O33": [4.91, 8.54, 1.81], "O35": [10.47, 4.72, 5.22], "O36": [10.25, 7.16, 7.1], "O40": [9.08, 6.77, 4.87], "O42": [10.82, 7.99, 3.26], "O51": [5.59, 3.22, 5.92], "O52": [4.55, 6.11, 3.53], "O62": [7.0, 7.59, 3.58], "O69": [7.35, 5.34, 5.6], "Ta82": [8.88, 4.77, 4.23], "Ta86": [-0.13, 8.97, 6.73], "Ta89": [4.05, 3.55, 7.08], "Ta90": [6.84, 3.79, 1.49], "Ta94": [10.18, 4.86, 1.18], "Ta97": [2.19, 6.01, 2.95], "Ta98": [8.44, 6.55, 6.77], "Fe106": [5.61, 5.07, 4.74]}}, {"charge": "+2", "unpaired_electrons": 4, "carriers": "on or beside the defect", "lowest_of_the_charges_tried_at_fermi_levels": "above 1.87 eV and below 4.35 eV", "formation_energy_in_r2scan_ev": -4.6, "correction_included_in_hse06_ev": 0.65, "bonds_of_the_added_Fe": "O at 2.05, O at 2.06, O at 2.13, O at 2.29 Å", "atoms_with_most_spin": [{"atom": "Fe106", "spin": 3.75}], "other_minima": [{"uncorrected_energy_over_this_in_hse06_ev": 0.12, "unpaired_electrons": 4}], "unpaired_electrons_tried_in_either_method": [0, 2, 4], "starts": {"HSE06": 2, "r²SCAN": 20}, "largest_force_ev_per_angstrom": 0.039, "relaxed_positions_of_atoms_that_moved_over_0.15_angstrom": {"O7": [4.25, 5.36, 6.12], "O24": [7.03, 4.36, 3.2], "O35": [10.47, 4.85, 5.27], "O52": [4.4, 6.24, 3.35], "O69": [7.7, 5.5, 5.46], "Fe106": [5.61, 5.15, 4.59]}}, {"charge": "+1", "unpaired_electrons": 5, "carriers": "some trapped elsewhere in the film", "lowest_of_the_charges_tried_at_fermi_levels": "above 4.35 eV and below 4.45 eV", "formation_energy_in_r2scan_ev": -1.09, "correction_included_in_hse06_ev": 0.31, "bonds_of_the_added_Fe": "O at 2.06, O at 2.07, O at 2.13, O at 2.32, O at 2.42 Å", "atoms_with_most_spin": [{"atom": "Fe106", "spin": 3.75}, {"atom": "Ta103", "spin": 0.33, "from_the_added_atom_angstrom": 4.5, "bonds": "O at 1.89, O at 1.99, O at 2.03, O at 2.04, O at 2.06, O at 2.07 Å"}, {"atom": "Ta82", "spin": 0.25, "from_the_added_atom_angstrom": 3.4, "bonds": "O at 1.88, O at 1.93, O at 2.00, O at 2.01, O at 2.01, O at 2.18 Å"}], "unpaired_electrons_tried_in_either_method": [1, 3, 5], "starts": {"HSE06": 2, "r²SCAN": 20}, "largest_force_ev_per_angstrom": 0.018, "relaxed_positions_of_atoms_that_moved_over_0.15_angstrom": {"O7": [4.26, 5.38, 6.11], "O21": [9.27, 5.87, 2.63], "O24": [7.05, 4.42, 3.19], "O52": [4.41, 6.23, 3.35], "O69": [7.74, 5.52, 5.53], "Ta82": [8.96, 4.65, 4.2], "Fe106": [5.64, 5.17, 4.61]}}, {"charge": "0", "unpaired_electrons": 4, "carriers": "some trapped elsewhere in the film", "lowest_of_the_charges_tried_at_fermi_levels": "above 4.45 eV", "formation_energy_in_r2scan_ev": 2.35, "bonds_of_the_added_Fe": "O at 2.13, O at 2.14, O at 2.29, O at 2.30 Å", "atoms_with_most_spin": [{"atom": "Fe106", "spin": 3.25}, {"atom": "Ta103", "spin": 0.29, "from_the_added_atom_angstrom": 4.2, "bonds": "O at 1.90, O at 1.97, O at 1.99, O at 2.04, O at 2.06, O at 2.07 Å"}, {"atom": "Ta82", "spin": 0.27, "from_the_added_atom_angstrom": 3.4, "bonds": "O at 1.89, O at 1.93, O at 2.01, O at 2.01, O at 2.02, O at 2.12 Å"}, {"atom": "Ta83", "spin": -0.18, "from_the_added_atom_angstrom": 2.7, "bonds": "O at 1.86, O at 1.88, O at 1.92, O at 2.01, O at 2.03 Å"}], "other_minima": [{"uncorrected_energy_over_this_in_hse06_ev": 0.01, "unpaired_electrons": 2}], "unpaired_electrons_tried_in_either_method": [0, 2, 4], "starts": {"HSE06": 5, "r²SCAN": 17}, "largest_force_ev_per_angstrom": 0.041, "relaxed_positions_of_atoms_that_moved_over_0.15_angstrom": {"O7": [4.23, 5.38, 6.12], "O21": [9.32, 5.89, 2.61], "O24": [7.12, 4.45, 3.11], "O26": [8.37, 3.0, 4.95], "O42": [10.91, 7.97, 3.14], "Ta82": [8.95, 4.67, 4.17], "Fe106": [5.68, 5.5, 4.56]}}]}